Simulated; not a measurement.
{"material": "amorphous In₁₄Te₈₆", "family": "selector and phase-change alloys", "design": {"base": "Te", "second": "In", "second_percent": 14, "third": null, "third_percent": 0, "fourth": null, "fourth_percent": 0}, "nominal_atomic_percent": {"In": 14.0, "Te": 86.0}, "method": "One cell of this glass. A learned potential (a NEP) made a melt of about 100 atoms at 1400 K. The DFT code then cooled it on r²SCAN+rVV10's own forces, from 1200 to 300 K at 14 K/ps under 0.3 GPa, at Γ, with large-core PAW datasets, a cutoff of 300 eV, a smearing of 0.15 eV, steps of 12 fs and a loose convergence of the electrons. It then relaxed the atoms and the volume at 0 K, with its usual datasets. One cell's values scatter about the glass's. The load was chosen to bring six trial glasses near their measured densities when a learned potential cooled them. So fast a quench leaves more disorder than a real glass has, and the composition may really crystallise or unmix. The DFT code calculated the cells in r²SCAN+rVV10 at Γ, without spin. A cell counts as relaxed if no force is over 0.15 eV/Å. A learned potential proposes how the ions follow a strain or a field, and directions in which it slides are pinned. That can leave one cell's modulus a fifth too high. The moduli are Voigt's averages, an upper bound. Neighbours are counted within 0.4 Å of the sum of their covalent radii but not across four-membered rings, and their means are over the atoms. The mean bond length averages each kind of bond's median. The formation energy is from the elements' crystals, in the same build and at the same cutoff but on their own k-meshes, with no correction. The electrons' responses are plain r²SCAN's. ε∞ and the Born charges are by perturbation theory, on a shifted 2×2×2 mesh. The spectrum is the DFT code's, of independent electrons on a 2×2×2 mesh, with the empty bands raised by HSE06's shift. Tauc's line is fitted where α is 100,000 to 400,000 per cm. The index is at 1550 nm, from that spectrum alone. The index leaves out the defects' absorption, below the Tauc gap or under 0.25 eV in r²SCAN. From that cut up to the foot of the range of Tauc's fit, or to 0.2 eV above the cut if that is higher, ε₂ is capped by a curve of Tauc's form, (1 − cut/E)², which is scaled to meet the spectrum there, so that ε₂ falls to zero with no step. That shape is a choice. The cut, and the share of ε₂ that the cap keeps, are the whole glass's. A nearly gapless cell's index can be a fifth from the others'. In plain r²SCAN this cell's gap is 0.59 eV at Γ, but 0.51 eV on the spectrum's mesh, so a gap at Γ overstates its band gap.", "check_against_measurements": "None of these values has been checked against measurements.", "atoms_in_the_cell": {"In": 14, "Te": 86}, "density_g_per_cm3": 5.637, "youngs_modulus_gpa": null, "mean_coordination": 2.66, "mean_bond_length_angstrom": 2.836, "formation_energy_ev_per_atom": -0.037, "static_dielectric_constant": 32.345, "refractive_index": 4.123, "tauc_gap_ev": 0.827, "bulk_modulus_gpa": null, "shear_modulus_gpa": null, "electronic_dielectric_constant": 15.263, "hse06_gap_between_levels_at_gamma_ev": 0.856, "failures": [], "structure_relaxed_by_dft": {"cubic_cell_side_angstrom": 15.475, "positions_angstrom": {"In": [[6.674, 5.046, 13.43], [9.452, 13.677, 8.28], [13.099, 14.442, 8.352], [6.805, 13.269, 12.831], [10.582, 1.923, 9.452], [1.63, 0.087, 7.24], [7.16, 1.842, 4.44], [12.415, 11.701, 0.959], [5.784, 9.04, 13.919], [5.468, 5.411, 5.365], [0.493, 11.472, 7.408], [0.772, 6.492, 1.305], [14.925, 7.7, 8.59], [2.859, 8.247, 6.683]], "Te": [[5.651, 8.879, 11.13], [0.192, 8.987, 6.132], [12.632, 13.136, 13.901], [14.171, 15.094, 3.467], [14.806, 3.55, 11.467], [12.264, 4.128, 10.128], [9.281, 3.577, 5.35], [14.88, 11.554, 13.239], [12.163, 8.006, 8.508], [3.603, 7.201, 4.101], [11.099, 7.862, 3.994], [1.72, 1.698, 11.086], [14.816, 1.09, 8.521], [10.676, 4.202, 1.035], [10.871, 11.655, 12.292], [9.025, 6.373, 11.855], [9.248, 3.908, 13.079], [14.68, 3.374, 2.911], [3.049, 6.763, 11.146], [4.156, 2.566, 1.927], [7.169, 9.949, 5.195], [7.119, 12.666, 10.086], [4.289, 0.055, 11.152], [4.064, 12.229, 3.449], [11.99, 6.639, 0.684], [2.913, 5.775, 8.114], [15.253, 0.272, 14.184], [3.668, 14.206, 8.715], [11.651, 3.627, 3.571], [4.925, 4.584, 11.315], [12.84, 0.508, 1.184], [10.138, 11.733, 2.524], [10.143, 0.719, 2.03], [13.262, 1.679, 12.859], [5.447, 1.834, 13.635], [7.701, 5.714, 3.649], [7.815, 1.596, 10.024], [12.057, 6.291, 6.345], [6.168, 6.858, 7.662], [3.999, 13.249, 13.257], [7.523, 0.173, 7.633], [14.589, 2.206, 5.509], [11.132, 14.753, 10.383], [2.488, 11.429, 9.465], [14.965, 7.419, 12.95], [7.017, 6.98, 15.364], [7.67, 14.561, 4.211], [12.039, 11.264, 6.294], [6.866, 3.198, 1.913], [9.585, 9.156, 1.719], [14.651, 12.436, 2.584], [5.546, 9.044, 3.143], [0.225, 5.042, 8.371], [11.45, 14.159, 6.076], [7.286, 4.362, 8.512], [0.838, 9.28, 1.375], [4.13, 10.994, 15.345], [2.636, 14.525, 2.602], [11.095, 1.713, 6.671], [13.721, 11.797, 9.08], [4.348, 0.297, 0.237], [14.249, 5.398, 14.986], [1.026, 2.379, 15.388], [3.239, 5.494, 0.203], [0.889, 13.449, 5.588], [5.465, 13.472, 5.509], [0.115, 5.773, 3.903], [12.461, 7.686, 11.957], [1.988, 2.304, 5.565], [13.806, 9.433, 0.062], [6.336, 12.028, 1.168], [2.736, 3.309, 13.195], [5.07, 2.748, 6.124], [15.463, 13.194, 11.034], [4.404, 10.369, 7.615], [1.193, 13.126, 0.733], [2.928, 7.667, 13.909], [8.159, 0.249, 13.497], [0.96, 9.035, 10.593], [9.642, 5.661, 9.203], [11.047, 9.317, 13.833], [9.161, 14.274, 0.273], [8.081, 10.141, 10.636], [7.907, 11.208, 14.403], [9.66, 10.865, 7.647], [8.827, 7.664, 5.622]]}}, "notes_on_the_results": {"why_null": "Values of youngs_modulus_gpa, bulk_modulus_gpa and shear_modulus_gpa that aren't known to be sound are left out."}, "run_times": ["melt and quench on a learned NEP in LAMMPS, and an anneal on PET-MAD-S 1.6, of which only 4 hot melts are used here, 6 runs (100 atoms): 842 to 1,007 s each on 4 vCPUs (AMD EPYC).", "r²SCAN+rVV10 dynamics in the DFT code, for one of a quench's four stages, 16 runs (100 atoms): 149 to 202 s each on one H100.", "r²SCAN+rVV10 relaxation, 4 runs (100 atoms): 176 to 391 s each on 8 vCPUs (Intel Xeon).", "r²SCAN optical spectrum and HSE06 levels in the DFT code, 4 runs (100 atoms): 156 to 470 s each on 16 vCPUs (AMD EPYC, Intel Xeon).", "r²SCAN+rVV10 elastic constants in the DFT code, with the ions' moves proposed by the learned potential PET-MAD-S 1.6, 4 runs (100 atoms): 165 to 326 s each on 16 vCPUs (AMD EPYC).", "r²SCAN response to a field in the DFT code, 2 runs (100 atoms): 25 to 37 s each on one H100.", "r²SCAN+rVV10 force constants in the DFT code, along moves proposed by the learned potential PET-MAD-S 1.6, 2 runs (100 atoms): 137 to 218 s each on 16 vCPUs (AMD EPYC, Intel Xeon)."]}